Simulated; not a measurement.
{"formula": "Ba2ZnS3", "space_group": "Pnma", "property": "band gap", "method": {"name": "HSE06, without phonons or spin–orbit coupling, but for the values that name the coupling", "program": "dft", "known_error": "In our tests on 150 semiconductors to which it gave 1 to 4 eV, HSE06 missed the measured gap by 0.3 eV on average, and was up to about 1 eV too narrow in ionic ones."}, "structure": {"cell": {"a": 12.023, "b": 4.188, "c": 12.596}, "sites": [["Ba", "4c", 0.0115, 0.25, 0.174], ["Ba", "4c", 0.1732, 0.25, 0.5185], ["Zn", "4c", 0.2551, 0.25, 0.8039], ["S", "4c", 0.1354, 0.25, 0.9473], ["S", "4c", 0.2761, 0.25, 0.2092], ["S", "4c", 0.4399, 0.25, 0.8601]], "relaxed_in": "r²SCAN+rVV10", "starting_structure": "a measured one from the Crystallography Open Database"}, "values": {"band_gap_eV": 2.91, "gap_type": "direct", "valence_top_at": "Γ", "conduction_bottom_at": "Γ", "least_direct_gap_eV": 2.91, "band_gap_with_spin_orbit_eV": 2.89}, "measured": ["Measured: band gap 3.18 eV (powder, optical absorption spectrum)."], "ground_state": {"method": "r²SCAN+rVV10", "program": "dft", "energy_above_hull_meV_per_atom": 0, "band_gap_eV": 2.28, "magnetic_order": "none"}, "notes_on_the_results": {"notes": ["The gap with spin–orbit coupling is HSE06's, less the 0.02 eV that the coupling takes from the gap in r²SCAN on this structure."]}, "run_times": {"this_property": ["HSE06 single point (24 atoms, 24 k-points): 3.6 min on 32 vCPUs (Intel Xeon).", "r²SCAN single point (24 atoms, 20 k-points): 16 s on 4 vCPUs (AMD EPYC).", "r²SCAN single point (24 atoms, 81 k-points): 16 s on 16 vCPUs (AMD EPYC).", "r²SCAN single point with band energies (24 atoms, 20 k-points, bands at 54 k-points): 13 s on 16 vCPUs (AMD EPYC).", "r²SCAN single point with band energies (24 atoms, 20 k-points, bands at 4 k-points): 23 s on 4 vCPUs (AMD EPYC).", "r²SCAN+SOC single point with band energies (24 atoms, 20 k-points, with a search for the band edges): 11 min on 16 vCPUs (AMD EPYC).", "Together these used 5.1 vCPU-hours.", "Of these, the runs added for a study of the band edges with spin–orbit coupling used 3.1 vCPU-hours."]}}